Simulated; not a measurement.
{"formula": "La2Ni2In", "space_group": "P4/mbm", "property": "core-level shift in X-ray photoemission", "of": {"line": "In 3d", "reference": "indium, in space group 139"}, "method": {"name": "r²SCAN without spin–orbit coupling, with a core electron lifted to the Fermi level on one atom in a supercell of 40 atoms, and the valence electrons relaxed (ΔSCF). Our own script subtracts the reference crystal's result", "program": "VASP 6.6.1", "known_error": "In our tests on 43 lines of metals it missed the measured shifts by 0.3 eV on average, and Pd's and Pt's in intermetallics were about 0.6 too high."}, "notes": ["A positive shift is a higher binding energy than the reference's. The initial-state part is from the level's depth in the ground state, and the screening part is positive where the hole is screened less well than in the reference. Satellites, vibrations and surfaces are left out.", "The level's depth is from the crystal's own cell, and the screening part from two runs of the supercell with the same settings, with the hole and without. There the hole's atom is a species of its own, and the others may have softer PAW files.", "The reference was calculated at its measured structure.", "The remaining notes are on the crystal's structure and ground state.", "A real form can lie above another if it is made at high pressure or temperature. DFT can also misrank two forms, as r²SCAN puts rutile above anatase, and hcp Co above bcc."], "values": {"binding_energy_from_the_fermi_level_eV": 443.3, "binding_energy_shift_eV": -0.6, "initial_state_part_eV": -0.46, "screening_part_eV": -0.14, "counted_from": "the Fermi level", "reference_counted_from": "the Fermi level"}, "structure": {"cell": {"a": 7.615, "c": 3.889}, "sites": [["La", "4g", 0.178, 0.678, 0], ["Ni", "4h", 0.3835, 0.8835, 0.5], ["In", "2b", 0, 0, 0.5]], "relaxed_in": "r²SCAN", "starting_structure": "a calculated one from the Materials Project"}, "ground_state": {"method": "r²SCAN", "program": "our DFT code", "energy_above_hull_meV_per_atom": 16, "magnetic_order": "none"}, "notes_on_the_results": {"notes": ["The remaining notes are on the crystal's structure and ground state.", "The crystal lies 16 meV per atom above another structure of this formula, one built by analogy with a form of Sm₂Ni₂In, in space group Cmmm."]}, "run_times": {"this_property": ["VASP, r²SCAN ground state with its core levels, 2 runs: 42 s (1 atom, 20×20×20 k-mesh) and 22 min (10 atoms, 400 k-points) on 16 vCPUs (AMD EPYC).", "VASP, r²SCAN ΔSCF core-level binding energy from a ground state and a core-hole run, 2 runs: 4.8 min (27 atoms, 75 k-points) and 16 min (40 atoms, 3×3×3 k-mesh) on 16 vCPUs.", "Together these used 12 vCPU-hours.", "Its runs, timed or not, include those on its reference."]}}